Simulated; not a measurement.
{"formula": "CdAlCrO4", "space_group": "P4_122", "property": "Bader charges", "method": {"name": "r²SCAN+U (U = 1 eV on Cr), with Bader's analysis of the density", "program": "our DFT code", "known_error": "In our tests on over 100 crystals, our DFT code's and VASP's mean charges of an element differed by 0.01 e in the median, and by about 0.3 e at most, in perchlorates, where our DFT code's match a calculation with all the electrons."}, "notes": ["Sites are numbered by element in the order of the structure's list, and are given only where an element's atoms differ by 0.05 e or more.", "A Bader charge is not an oxidation state: in a salt it's usually smaller, and in an alloy it also counts how the atoms share the space.", "Our own script averages the atoms' charges, and gives any maximum of the density on a bond between two like atoms of a non-metal or metalloid to those atoms.", "The remaining notes are on the crystal's structure and ground state.", "In our tests on oxides, the gap in r²SCAN with a U missed measured ones by 0.5 eV on average, and was about as often too wide as too narrow.", "r²SCAN+U can choose the wrong magnetic order, or give one to a crystal that really has none."], "structure": {"cell": {"a": 6.01, "c": 8.48}, "sites": [["Cd", "4c", 0.2556, 0.2556, 0.375], ["Al", "4a", 0, 0.2399, 0], ["Cr", "4b", 0.5, 0.2397, 0], ["O", "8d", 0.0293, 0.2398, 0.7734], ["O", "8d", 0.2403, 0.4508, 0.9851]], "relaxed_in": "r²SCAN+U (U = 1 eV on Cr)", "starting_structure": "a calculated one from the Open Quantum Materials Database"}, "values": {"mean_charges_e": {"Cd": 1.27, "Al": 2.58, "Cr": 1.85, "O": -1.43}, "charges_of_unlike_sites_e": {"O1": -1.49, "O2": -1.37}, "mean_basin_volumes_Å3": {"Cd": 15.8, "Al": 3.3, "Cr": 8.1, "O": 12.3}}, "ground_state": {"method": "r²SCAN+U", "program": "our DFT code", "energy_above_hull_meV_per_atom": 5, "magnetic_order": "antiferromagnetic"}, "run_times": {"this_property": ["Our DFT code, r²SCAN+U single point with Bader charges (56 atoms, 54 k-points, spin-polarised): 2.4 min on 16 vCPUs (Intel Xeon)."]}}